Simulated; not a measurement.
{"formula": "Ba5Bi2O2", "space_group": "C2/m", "property": "refractive index and optical absorption", "method": {"name": "r²SCAN with spin–orbit coupling, by independent particles, with the shift that would give HSE06's gap without the coupling, and without excitons, local fields or phonons", "program": "dft", "known_error": "In our tests it missed 15 measured gaps of compounds of Tl, Pb or Bi by 0.4 eV on average, mostly too low, and eight refractive indices were 4% too high."}, "notes": ["Each transition is smeared by 0.1 eV, which limits how well an onset is placed.", "The remaining notes are on the crystal's structure and ground state.", "Without spin–orbit coupling, the gap in r²SCAN+rVV10 of a compound of Pb, Bi or Po can be far wider than the real one, as it is in PbTe and Bi₂Te₃.", "With spin–orbit coupling a gap in r²SCAN+rVV10 is usually too narrow, so it needn't be nearer the real one than the gap without."], "caution": "The crystal's structure or ground state is in some doubt; see the notes after the results.", "structure": {"cell": {"a": 14.108, "b": 5.568, "c": 8.103, "beta": 104.75}, "sites": [["Ba", "2a", 0, 0, 0], ["Ba", "4i", 0.1435, 0, 0.576], ["Ba", "4i", 0.3258, 0, 0.104], ["Bi", "4i", 0.4014, 0, 0.7024], ["O", "4i", 0.1611, 0, 0.8906]], "relaxed_in": "r²SCAN+rVV10", "starting_structure": "a calculated one from the Alexandria database"}, "values": {"refractive_index_at_long_wavelengths": 2.98, "electronic_permittivity": 8.85, "refractive_index_at_589_nm": 3.38, "refractive_index_at_589_nm_by_polarisation": {"nearly perpendicular to the bc plane": 3.31, "along b": 3.19, "at 7° from c": 3.66}, "birefringence_at_long_wavelengths": 0.23, "birefringence_at_589_nm": 0.469, "abbe_number": null, "onset_of_direct_absorption_at_1_per_μm_eV": 1.21, "onset_above_band_gap_eV": 0.07, "onset_of_direct_absorption_at_10_per_μm_eV": 1.66, "direct_absorption_at_589_nm_per_μm": 26, "efficiency_of_an_ideal_solar_cell_0.5_μm_thick_by_direct_absorption_percent": 31.0}, "ground_state": {"method": "r²SCAN+rVV10", "program": "dft", "energy_above_hull_meV_per_atom": 89, "magnetic_order": "none"}, "notes_on_the_results": {"notes": ["Every transition is moved up by 0.20 eV, which without the coupling would make the least direct gap 1.51 eV, as in HSE06. The coupling narrows r²SCAN's least direct gap by 0.35 eV, to 0.95 eV, which the shift makes 1.15 eV. It narrows r²SCAN's band gap by 0.29 eV, and the same change turns the 1.44 eV in HSE06 into 1.15 eV.", "Some polarisation reaches 1 per μm at 1.16 eV, and at 1.41 eV all of them do, a spread of 0.25 eV. The first polarisation lies at 32° from c and the last at 24° from a, 83° apart.", "Up to 8 eV, the mean ε₂, smoothed, has a peak of 11 at 2.5 eV.", "Light of 589 nm lies above the direct gap, so the index there is the real part of a complex one, which we haven't tested and which can change fast with the wavelength. The mean index doesn't rise from 656 nm to 486, where it is 3.57 and 3.16, so it has no Abbe number.", "Sunlight (AM1.5G) offers 42.6 mA/cm² above the band gap of 1.15 eV, of which a film 500 nm thick on a mirror, with no reflection at its front, absorbs 39.6. With only the radiative loss of a perfect absorber with that gap, a film's efficiency would be 31.0%.", "Without the coupling, by the same functional and shift, absorption would reach 1 per μm at 1.51 eV, which is 0.07 eV above its band gap of 1.44 eV; the spread between polarisations would be 0.14 eV; at 589 nm the absorption would be 17 per μm and the index 3.76; a film's efficiency would be 29.5%.", "The remaining notes are on the crystal's structure and ground state.", "Another structure of this formula, one from Alexandria in space group P4/mmm, lies 47 meV per atom below the crystal."]}, "run_times": {"this_property": ["r²SCAN single point, 2 runs (9 atoms): 7 s (36 k-points) and 22 s (162 k-points) on 4 vCPUs (AMD EPYC).", "r²SCAN single point with band energies (9 atoms, 36 k-points, bands at 79 k-points): 7 s on 16 vCPUs (AMD EPYC).", "r²SCAN single point with band energies, 2 runs (9 atoms, 36 k-points): 13 s (bands at 23 k-points) and 15 s (bands at 44 k-points) on 4 vCPUs (AMD EPYC).", "HSE06 single point with band energies (9 atoms, 50 k-points, bands at 7 k-points): 34 s on 16 vCPUs (AMD EPYC).", "r²SCAN+SOC single point with band energies (9 atoms, 36 k-points, with a search for the band edges over many further k-points): 12 s on 16 vCPUs (AMD EPYC).", "r²SCAN+SOC single point with independent-particle optics (9 atoms, 162 k-points, 1,296-point k-mesh for the optics, 156 empty bands): 27 min on 32 vCPUs (AMD EPYC).", "r²SCAN single point with independent-particle optics (9 atoms, 162 k-points, 1,296-point k-mesh for the optics, 78 empty bands): 2.3 min on 16 vCPUs (AMD EPYC).", "r²SCAN single point with independent-particle optics (9 atoms, 50 k-points, 78 empty bands): 11 min on 4 vCPUs (AMD EPYC).", "Together these used 16 vCPU-hours."]}}